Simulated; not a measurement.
{"formula": "CdSiN2", "space_group": "I-42d", "property": "second-order optical susceptibility", "method": {"name": "r²SCAN perturbation theory to third order, for the electrons at low frequency with the ions held", "program": "The DFT code, with our own scripts for the figures over directions", "known_error": "In our tests on 17 crystals with gaps over 1.5 eV in r²SCAN, a main entry was typically 15% from the one measured with infrared light and at worst 3 times it, in NaNO₂, and small entries were far rougher."}, "notes": ["The response has local fields but no excitons, and keeps r²SCAN's own gap, which is about 2.3 eV on its k-mesh, though a mesh can miss the band edges.", "d is half of χ⁽²⁾, in Voigt's notation with x, y and z along a, b and c. Symmetry, and Kleinman's at low frequency, gives the entries that aren't listed, and all change sign in the inverted crystal.", "A powder's d is Kurtz and Perry's root mean square over orientations, which ignores phase matching. The largest d is a size, without its sign.", "The remaining notes are on the crystal's structure and ground state.", "The gap in r²SCAN is typically 20 to 30% too narrow, by our tests."], "structure": {"cell": {"a": 4.801, "c": 8.165}, "sites": [["Cd", "4a", 0, 0, 0], ["Si", "4b", 0, 0, 0.5], ["N", "8d", 0.3429, 0.25, 0.125]], "relaxed_in": "r²SCAN", "starting_structure": "a calculated one from the Alexandria database"}, "values": {"powder_d_pm_per_V": 3.31, "largest_d_with_pump_and_harmonic_polarised_alike_pm_per_V": 4.52, "light_polarised_for_that_d": "at θ = 55° from z and φ = 45° from x", "d_pm_per_V": {"d14": 3.91}, "refractive_indices_for_light_polarised": {"across c": 2.334, "along c": 2.27}, "miller_ratio_pm_per_V": 0.04}, "ground_state": {"method": "r²SCAN", "program": "dft", "energy_above_hull_meV_per_atom": 23, "magnetic_order": "none"}, "notes_on_the_results": {"notes": ["Miller's ratio is the powder's d over the cube of the mean linear susceptibility. The run bounds its own numerical error at 0.02 pm/V in an entry of d.", "The remaining notes are on the crystal's structure and ground state.", "Another structure of this formula, one from the Materials Project in space group Pna2_1, lies 6 meV per atom below the crystal."]}, "run_times": {"this_property": ["r²SCAN DFPT Raman tensors and χ⁽²⁾ with their ground state (8 atoms, 5×5×5 k-mesh, 7×7×7 k-mesh for the density and further k-points of its own for the field's response): 32 s on 16 vCPUs (AMD EPYC)."]}}